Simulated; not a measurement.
{"formula": "LuBO3", "space_group": "R-3c", "property": "effective masses", "method": {"name": "r²SCAN without spin–orbit coupling or phonons, as the bare bands' conductivity masses, averaged over each edge's carriers at 300 K", "program": "The DFT code and BoltzTraP2 26.3.1", "known_error": "In our tests against HSE06 with spin–orbit coupling, r²SCAN's mean masses were 8% off for the electrons of 12 semiconductors and 13% off for the holes of nine, which were mostly too light."}, "notes": ["A carrier's mass is the harmonic mean over directions.", "The distance to the next band is the least at one k-point, among the states within 0.1 eV of the edge.", "r²SCAN puts lutetium's filled 4f level too high, so it may form the valence top here or mix into it, where a real crystal's doesn't.", "Coordinates of k are in the reciprocal axes of the conventional cell.", "The remaining notes are on the crystal's structure and ground state.", "A real form can lie above another if it is made at high pressure or temperature. DFT can also misrank two forms, as r²SCAN puts rutile above anatase, and hcp Co above bcc.", "The gap in r²SCAN is typically 20 to 30% too narrow, by our tests."], "caution": "The crystal's structure or ground state is in some doubt; see the notes after the results.", "structure": {"cell": {"a": 4.915, "c": 16.156}, "sites": [["Lu", "6b", 0, 0, 0], ["B", "6a", 0, 0, 0.25], ["O", "18e", 0.2804, 0, 0.25]], "relaxed_in": "r²SCAN", "starting_structure": "a measured one from the Crystallography Open Database"}, "values": {"electron_mass_mₑ": 0.48, "electron_masses_by_direction_mₑ": {"in the ab plane": 0.5, "along c": 0.46}, "electron_density_of_states_mass_mₑ": 0.48, "effective_density_of_conduction_states_at_300_K_per_cm3": 8.3e+18, "conduction_bottom_at": "Γ", "distance_to_the_next_conduction_band_eV": 1.18, "hole_mass_mₑ": 1.6, "hole_masses_by_direction_mₑ": {"in the ab plane": 1.3, "along c": 2.3}, "hole_density_of_states_mass_mₑ": 3.5, "effective_density_of_valence_states_at_300_K_per_cm3": 1.6e+20, "valence_top_at": "zone-boundary point k = (0, 0.5, 1)", "distance_to_the_next_valence_band_eV": 0.39}, "ground_state": {"method": "r²SCAN", "program": "dft", "energy_above_hull_meV_per_atom": 13, "magnetic_order": "none"}, "notes_on_the_results": {"notes": ["The remaining notes are on the crystal's structure and ground state.", "The crystal lies 13 meV per atom above another structure of this formula, one built by analogy with a form of ErBO₃, in space group C2/c."]}, "run_times": {"this_property": ["r²SCAN single point with band energies, 5 runs (10 atoms, 108 k-points): from 5 s (bands at 72 k-points) to 15 s (bands at 320 k-points) on 4 vCPUs, summing to 53 s.", "BoltzTraP2, band interpolation and Boltzmann transport (10 atoms, 3 bands, 578 irreducible k-points): 7 s on 4 vCPUs (Intel Xeon).", "Together these used 4.0 vCPU-minutes."]}}